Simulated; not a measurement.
{"formula": "Mg8Ag2Au", "space_group": "C2/m", "property": "plasma frequency and Fermi velocity", "method": {"name": "r²SCAN", "program": "The DFT code and BoltzTraP2 26.3.1", "known_error": "In our tests on 28 metals, its plasma frequencies missed the measured ones by 13% in the median and were mostly too high, most of all in the magnets Fe and FeSn, at 1.7 and 2.6 times the measured."}, "notes": ["BoltzTraP2 interpolated the bands from 15718 irreducible k-points. The sums over the Fermi surface are at 300 K, without spin–orbit coupling. The plasma frequency is Drude's, unscreened. All electrons are taken to have one mean free path λ, which isn't calculated. Correlations that make electrons heavier are left out."], "values": {"plasma_frequency_eV": 6.25, "rms_fermi_velocity_1e5_m_per_s": 9.9, "resistivity_times_mean_free_path_1e-16_ohm_m2": 13.1, "lowest_plasma_frequency_eV": 5.46, "highest_plasma_frequency_eV": 6.77, "resistivity_times_mean_free_path_along_best_axis_1e-16_ohm_m2": 11.5, "resistivity_times_mean_free_path_along_worst_axis_1e-16_ohm_m2": 16.1}, "structure": {"cell": {"a": 15.354, "b": 4.683, "c": 6.669, "beta": 113.41}, "sites": [["Mg", "4i", 0.1097, 0, 0.4343], ["Mg", "4i", 0.1637, 0, 0.9266], ["Mg", "4i", 0.3165, 0, 0.7522], ["Mg", "4i", 0.4807, 0, 0.2323], ["Ag", "4i", 0.3185, 0, 0.329], ["Au", "2a", 0, 0, 0]], "relaxed_in": "r²SCAN", "starting_structure": "a calculated one from the Alexandria database"}, "ground_state": {"method": "r²SCAN", "program": "dft", "energy_above_hull_meV_per_atom": 36, "magnetic_order": "none"}, "notes_on_the_results": {"notes": ["The plasma frequency is 6.77 eV at 3° from c, 6.45 along b and 5.46 at 3° from the normal to the bc plane, with a root mean square of 6.25. On their own k-mesh, these sums have 0.31 states per eV and atom at the Fermi level.", "The resistivity times λ is 11.5 × 10⁻¹⁶ Ω m² along c, 12.5 along b and 16.1 normal to the bc plane, with a harmonic mean of 13.1."]}, "run_times": {"this_property": ["r²SCAN single point with band energies, 26 runs (11 atoms, 192 k-points): from 13 s (bands at 102 k-points) to 47 s (bands at 1,404 k-points) on 16 vCPUs (AMD EPYC), summing to 13 min.", "BoltzTraP2, band interpolation and Boltzmann transport, 4 runs (11 atoms): from 16 s (8 bands, 257 irreducible k-points) to 41 s (8 bands, 2,093 irreducible k-points) on 4 vCPUs (AMD EPYC), summing to 92 s.", "BoltzTraP2, band interpolation and Boltzmann transport, 2 runs (11 atoms, 8 bands): 97 s (5,615 irreducible k-points) and 15 min (15,718 irreducible k-points) on 32 vCPUs (AMD EPYC).", "Together these used 12 vCPU-hours."]}}